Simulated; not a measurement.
{"formula": "Bi14Te13S8", "space_group": "R-3", "property": "band gap under pressure", "method": {"name": "r²SCAN+rVV10, from cells of slightly less and more volume with the shape and atoms relaxed, at 0 K", "program": "dft", "known_error": "In our tests of r²SCAN on nine mostly stiff crystals without moments, the gap's dE/d ln V was on average 1.0 eV from the measured one and its dE/dP 7 meV per GPa, though a soft crystal's error per GPa can be many times that."}, "notes": ["Its molecules, chains or layers are only weakly bound to one another, so the modulus, and any slope per GPa, is rough.", "The remaining notes are on the crystal's structure and ground state.", "The ground state's band edges weren't searched for again with spin–orbit coupling, so its gap with that may be too wide. The ground state's two gaps alone don't show whether spin–orbit coupling has inverted the bands.", "Without spin–orbit coupling, the gap in r²SCAN+rVV10 of a compound of Pb, Bi or Po can be far wider than the real one, as it is in PbTe and Bi₂Te₃.", "With spin–orbit coupling a gap in r²SCAN+rVV10 is usually too narrow, unless the bands are inverted, so it needn't be nearer the real one than the gap without."], "caution": "Some of these results are doubtful; see the notes after them.", "values": {"gap_slope_with_pressure_meV_per_GPa": -148, "gap_slope_with_log_volume_eV": 3.9, "least_direct_gap_slope_with_log_volume_eV": 3.9, "hydrostatic_bulk_modulus_GPa": 26.3}, "structure": {"cell": {"a": 11.206, "c": 30.682}, "sites": [["Bi", "6c", 0, 0, 0.3923], ["Bi", "18f", 0.0432, 0.2295, 0.2772], ["Bi", "18f", 0.052, 0.2475, 0.0613], ["Te", "3a", 0, 0, 0], ["Te", "18f", 0.0518, 0.2408, 0.8833], ["Te", "18f", 0.0618, 0.2426, 0.4509], ["S", "6c", 0, 0, 0.2323], ["S", "18f", 0.0419, 0.237, 0.666]], "relaxed_in": "r²SCAN+rVV10", "starting_structure": "a calculated one from the Materials Project"}, "ground_state": {"method": "r²SCAN+rVV10", "program": "dft", "energy_above_hull_meV_per_atom": 17, "band_gap_eV": 0.63, "band_gap_with_spin_orbit_eV": 0.1, "magnetic_order": "none"}, "notes_on_the_results": {"notes": ["With 2% less and more volume (steps of 0.02 in ln V), and the shape and atoms relaxed, the pressure changes by +0.59 and −0.47 GPa, which is a bulk modulus of 26.3 GPa. Each 1% of volume changes a by 0.14% and c by 0.72%.", "The r²SCAN+rVV10 gap changes by −79 meV when squeezed and by +77 meV when stretched, so dE/d ln V is 3.90 eV and dE/dP is −148.4 meV per GPa.", "The gap stays direct, so the least direct gap has nearly the same slope.", "Spin–orbit coupling more than halves the gap in r²SCAN+rVV10, so these values, which leave it out, may be far off."]}, "run_times": {"this_property": ["r²SCAN+rVV10 relaxation in a fixed cell, 5 runs (35 atoms, 50 k-points): from 23 s (1 step) to 81 s (6 steps) on 16 vCPUs (AMD EPYC), summing to 4.3 min.", "r²SCAN+rVV10 single point with band energies, 3 runs (35 atoms, 25 k-points, bands at 29 k-points): 27 to 33 s each on 16 vCPUs (AMD EPYC), summing to 92 s.", "Together these used 94 vCPU-minutes."]}}